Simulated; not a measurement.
{"formula": "Cs3BiV2O8", "space_group": "P-3m1", "property": "lattice thermal conductivity", "of": {"temperature_K": 300}, "method": {"name": "harmonic phonons by finite displacements in r²SCAN", "program": "Our DFT code for the forces and phonopy 4.13 for the interpolation, with our own scripts for the force constants and sums", "known_error": "In our tests of r²SCAN, 11 of 136 crystals with a measured structure had an imaginary mode, and in 7 crystals whose lowest mode was at 20i to 73i cm⁻¹, VASP's lay within 9 cm⁻¹ of it."}, "notes": ["The vibrations are calculated without spin–orbit coupling, which can shift them with such heavy atoms.", "The remaining notes are on the crystal's structure and ground state.", "With spin–orbit coupling a gap in r²SCAN is usually too narrow, so it needn't be nearer the real one than the gap without."], "caution": "Some of these results are doubtful; see the notes after them.", "values": {"conductivity_W_per_m_K": null}, "structure": {"cell": {"a": 6.184, "c": 8.299}, "sites": [["Cs", "1a", 0, 0, 0], ["Cs", "2d", "1/3", "2/3", 0.2815], ["Bi", "1b", 0, 0, 0.5], ["V", "2d", "1/3", "2/3", 0.7301], ["O", "2d", "1/3", "2/3", 0.9293], ["O", "6i", 0.1794, 0.8206, 0.6634]], "relaxed_in": "r²SCAN", "starting_structure": "a calculated one from the Alexandria database"}, "ground_state": {"method": "r²SCAN", "program": "our DFT code", "energy_above_hull_meV_per_atom": 0, "magnetic_order": "none"}, "notes_on_the_results": {"notes": ["No conductivity was calculated, since the Boltzmann equation needs every phonon to be real.", "There are imaginary modes at 2 of the 4 wavevectors that were calculated. The lowest calculated mode is 26i cm⁻¹ at A. It has 50% of its kinetic energy on O and 47% on Cs. O moves furthest. So the crystal would distort at 0 K, unless zero-point motion prevents it. Heat can make such a structure stable, which harmonic phonons can't show.", "The remaining notes are on the crystal's structure and ground state.", "Without spin–orbit coupling, a wide gap in r²SCAN of an oxide of Bi is typically within about 10% of the measured edge of absorption."]}, "run_times": {"this_property": ["Our DFT code, r²SCAN single point, 15 runs (14 atoms, 4×4×4 k-mesh): 15 to 38 s each on 4 vCPUs (Intel Xeon), summing to 8.7 min.", "Our DFT code, r²SCAN single point, 34 runs (28 atoms, 32 k-points): 10 to 34 s each on 16 vCPUs, summing to 12 min.", "Our DFT code, r²SCAN DFPT permittivity and Born charges with their ground state (14 atoms, 36 k-points, further k-points of its own for the field's response): 10 s on 16 vCPUs (AMD EPYC).", "phonopy, phonon spectrum and thermal properties from given force constants (14 atoms): 4 s on 4 vCPUs (AMD EPYC).", "phonopy, phonon density of states from given force constants (14 atoms): 2 s on 4 vCPUs (AMD EPYC).", "Together these used 3.8 vCPU-hours."]}}